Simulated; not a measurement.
{"formula": "Zn2HfCl8", "space_group": "C2/m", "property": "effective masses", "method": {"name": "r²SCAN+rVV10 without spin–orbit coupling or phonons, as the bare bands' conductivity masses, averaged over each edge's carriers at 300 K", "program": "The DFT code and BoltzTraP2 26.3.1"}, "notes": ["A carrier's mass is the harmonic mean over directions.", "The distance to the next band is the least at one k-point, among the states within 0.1 eV of the edge.", "Values are capped at 50 mₑ. A heavier mass is only rough, and the interpolation's noise can make it far too light.", "Coordinates of k are in the reciprocal axes of the conventional cell.", "The remaining notes are on the crystal's structure and ground state.", "The gap of a halide in r²SCAN+rVV10 is typically 25 to 35% too narrow, by our tests."], "caution": "Some of these results are doubtful; see the notes after them.", "values": {"electron_mass_mₑ": 9.4, "electron_masses_by_direction_mₑ": {"along b": 3.5, "at 4° from a": 32, "at 4° from the normal to the ab plane": "over 50"}, "electron_density_of_states_mass_mₑ": 11, "effective_density_of_conduction_states_at_300_K_per_cm3": 9.8e+20, "conduction_bottom_at": "zone-boundary point k = (1, 0, 0)", "distance_to_the_next_conduction_band_eV": 0.56, "hole_mass_mₑ": 2.1, "hole_masses_by_direction_mₑ": {"along b": 0.86, "at 8° from c": 4.0, "at 8° from the normal to the bc plane": 20}, "hole_density_of_states_mass_mₑ": 4.9, "effective_density_of_valence_states_at_300_K_per_cm3": 2.7e+20, "valence_top_at": "near k = (0.26, 0, −0.39)", "distance_to_the_next_valence_band_eV": 0.07}, "structure": {"cell": {"a": 12.315, "b": 7.308, "c": 8.24, "beta": 129.22}, "sites": [["Zn", "4i", 0.3448, 0, 0.3274], ["Hf", "2a", 0, 0, 0], ["Cl", "4i", 0.0249, 0, 0.3107], ["Cl", "4i", 0.4754, 0, 0.6817], ["Cl", "8j", 0.1899, 0.2377, 0.1597]], "relaxed_in": "r²SCAN+rVV10", "starting_structure": "a calculated one from the Alexandria database"}, "ground_state": {"method": "r²SCAN+rVV10", "program": "dft", "energy_above_hull_meV_per_atom": 50, "magnetic_order": "none"}, "notes_on_the_results": {"notes": ["Electrons, whose edge lies at the zone-boundary point k = (1, 0, 0): 3.52 mₑ along b, 32.4 at 4° from a and 330 at 4° from the normal to the ab plane, with a harmonic mean of 9.43. Their density-of-states mass, with all bands and valleys, is 11.5 mₑ. At the edge's own wavevector, the next band lies 0.90 eV higher. Among the states within 0.1 eV of the edge, that vertical distance falls to about 0.56 eV."], "on_the_method": {"known_error": "We have no test on bands as narrow as its electrons', whose masses depend strongly on the functional, and whose real carriers often hop as small polarons, while in our tests the holes' masses of nine semiconductors were 13% off HSE06's."}}, "run_times": {"this_property": ["r²SCAN+rVV10 single point with band energies, 5 runs (11 atoms, 32 k-points): from 8 s (bands at 55 k-points) to 21 s (bands at 320 k-points) on 16 vCPUs (Intel Xeon), summing to 70 s.", "r²SCAN+rVV10 single point with band energies (11 atoms, 32 k-points, bands at 1 k-point): 11 s on 4 vCPUs (Intel Xeon).", "BoltzTraP2, band interpolation and Boltzmann transport (11 atoms, 6 bands, 574 irreducible k-points): 6 s on 4 vCPUs (Intel Xeon).", "Together these used 20 vCPU-minutes."]}}